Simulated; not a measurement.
{"formula": "SrCaNiGa", "space_group": "R3m", "property": "orbital make-up of the electronic states", "method": {"name": "r²SCAN+rVV10, with Löwdin's projections of the states", "program": "our DFT code", "known_error": "In our tests on 61 crystals, our DFT code and VASP agreed within 0.05 eV on a centre and 1 point on a share nine times in ten, but another choice of orbitals often changes a share by 10 to 60% of itself, and typically moves a centre by 0.1 eV, or by 0.3 for an early metal's d and 0.7 for a metal's p."}, "notes": ["Our DFT code projects the states on free atoms' orbitals, made orthogonal by Löwdin's method, and our own script averages over energy, so counts and shares are approximate.", "A shell's centre is the mean energy of the middle 80% of its filled states, over all its element's atoms, and its marks are the means around their 10% and 90% points. Its count includes its share of the bonds, so a formally empty shell has one too.", "Energies are from the Fermi level, and states are counted down to −12 eV, or −17 for Ga 4s and Ga 4p. A shell may have gaps between its marks, so its centre is a mean and needn't be a level. Weight in a distant band can pull a mark far out, and the centre too.", "Densities of states are of both spins, and are converged to about 5%, except beside narrow peaks and in dips. Those at the Fermi level are averaged over about 0.1 eV, so beside a steep edge they take in its tail.", "The rest of the states lies in shells that aren't named, such as most elements' outer s, or in no orbital, as between the atoms. Most metals' empty p shells aren't projected on, so their neighbours' counts and shares take in part of that weight.", "The empty d shells of Sr and Ca are projected on for the shares, and not for the counts.", "The d shells of Sr and Ca are wide enough to take in part of the neighbours' states, so their weight at the Fermi level can be too high."], "values": {"filled_shells": {"Ni 3d": {"electrons_per_atom": 9.0, "centre_eV": -1.7, "lower_mark_eV": -2.5, "upper_mark_eV": -1.0}, "Ga 4s": {"electrons_per_atom": 1.6, "centre_eV": -6.41, "lower_mark_eV": -7.6, "upper_mark_eV": -2.1}, "Ga 4p": {"electrons_per_atom": 2.9, "centre_eV": -2.14, "lower_mark_eV": -3.6, "upper_mark_eV": -0.3}}, "states_at_the_fermi_level_per_eV_per_atom": 0.85, "mean_states_per_eV_per_atom_in_ranges_from_the_fermi_level": {"−1.5 to 0 eV": 0.83, "−0.3 to 0 eV": 0.82, "0 to 0.3 eV": 0.8, "0 to 1.5 eV": 0.81}, "shares_at_the_fermi_level_percent": {"Ga 4p": 32, "Sr 4d": 20, "Ni 3d": 16, "Ca 3d": 15, "Ga 4s": 1, "the rest": 16}, "states_at_the_fermi_level_per_eV_per_atom_of_its_element": {"Sr 4d": 0.67, "Ca 3d": 0.49, "Ni 3d": 0.56, "Ga 4s": 0.05, "Ga 4p": 1.09}}, "structure": {"cell": {"a": 4.169, "c": 23.145}, "sites": [["Sr", "3a", 0, 0, 0], ["Ca", "3a", 0, 0, 0.1726], ["Ni", "3a", 0, 0, 0.4247], ["Ga", "3a", 0, 0, 0.7586]], "relaxed_in": "r²SCAN+rVV10", "starting_structure": "a calculated one from the Alexandria database"}, "ground_state": {"method": "r²SCAN+rVV10", "program": "our DFT code", "energy_above_hull_meV_per_atom": 62, "magnetic_order": "none"}, "notes_on_the_results": {"notes": ["Within 1.5 eV of the Fermi level the density of states, per eV and atom and averaged over about 0.1 eV, is highest (3.56) at the lower end of that range. Within 1.5 eV of the Fermi level it is lowest (0.43) at −1.10 eV."]}, "run_times": {"this_property": ["Our DFT code, r²SCAN+rVV10 single point with density of states, 2 runs (4 atoms, 10×10×10 k-mesh, 18×18×18 k-mesh for the density of states, spin-polarised): 87 to 94 s each on 16 vCPUs (AMD EPYC).", "Of these, the runs added for the analysis of the shells (methods run: r²SCAN+rVV10) used 25 vCPU-minutes.", "Of these, the runs added for the analysis of the Fermi level (methods run: r²SCAN+rVV10) used 23 vCPU-minutes.", "A calculation may also rest on runs that weren't added for it."]}}